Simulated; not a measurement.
{"material": "amorphous Hf₆₁Ta₃₉ oxide", "nominal_atomic_percent": {"Hf": 19.09, "O": 68.7, "Ta": 12.21}, "how_its_cells_were_made": "The learned potential PET-MAD-S 1.6 cooled 6 melts of about 99 atoms (starting temperature 4400 to 4500 K) at 98 to 99 K/ps, with its pressure corrected to DFT's, to 45% of their starting temperature, and then to 300 K in a few ps. VASP, in r²SCAN+rVV10 without spin, then relaxed each glass's atoms and volume at 0 K. Springs kept the hot anions from pairing. So fast a quench leaves more disorder than a real glass has, and the composition may really crystallise or unmix.", "cell": "Number 6 of 6. One cell's values scatter about the glass's.", "atoms_in_the_cell": {"Hf": 19, "O": 68, "Ta": 12}, "structure": {"method": "A learned potential's quench, last relaxed in r²SCAN+rVV10 by our DFT code.", "cubic_cell_side_angstrom": 10.819, "positions_angstrom": {"Hf": [[0.06, 2.14, 4.23], [3.66, 6.93, 8.64], [8.88, 9.65, 4.48], [8.56, 8.14, 0.33], [0.21, 6.22, 9.22], [3.93, 1.39, 0.02], [9.38, 8.74, 7.84], [2.2, 2.97, 8.26], [3.2, 9.11, 3.25], [8.65, 1.7, 1.88], [9.93, 6.58, 5.52], [7.51, 3.47, 5.02], [8.77, 4.33, 10.59], [3.53, 10.26, 7.59], [0.71, 10.18, 1.62], [3.52, 5.01, 0.04], [6.19, 10.39, 2.53], [3.86, 1.75, 4.7], [4.42, 4.4, 6.48]], "O": [[0.28, 2.21, 8.47], [2.05, 3.39, 10.35], [3.23, 1.25, 8.98], [9.04, 4.81, 5.75], [1.9, 1.19, 4.56], [7.93, 7.21, 7.08], [5.06, 10.8, 0.79], [3.31, 4.75, 4.7], [10.58, 8.96, 5.95], [10.07, 8.9, 1.35], [8.54, 0.66, 10.82], [4.48, 6.62, 10.42], [2.77, 8.59, 8.21], [8.87, 2.71, 9.2], [10.17, 2.83, 0.54], [5.79, 7.16, 8.44], [6.75, 9.72, 4.44], [4.31, 2.78, 3.0], [5.36, 9.09, 6.66], [10.35, 5.43, 0.11], [4.95, 9.95, 9.14], [7.84, 6.33, 10.33], [0.66, 6.0, 4.47], [4.66, 3.27, 0.39], [4.69, 0.63, 6.22], [4.95, 5.34, 1.76], [6.08, 1.54, 10.07], [4.39, 0.04, 3.53], [1.7, 0.18, 7.1], [8.34, 10.7, 2.76], [10.23, 0.35, 4.87], [6.56, 1.64, 2.34], [8.94, 2.75, 3.67], [7.24, 1.38, 5.21], [0.66, 0.38, 10.64], [7.8, 9.08, 9.33], [8.18, 9.72, 6.42], [2.21, 4.81, 1.57], [3.54, 4.69, 8.45], [10.57, 7.05, 7.37], [7.56, 7.05, 1.92], [2.54, 9.53, 1.44], [7.02, 9.41, 0.82], [2.43, 1.62, 1.4], [8.01, 2.95, 6.99], [6.84, 4.25, 9.39], [10.77, 1.26, 2.29], [0.71, 4.57, 7.96], [10.01, 7.94, 9.64], [5.17, 8.41, 2.57], [2.07, 6.28, 9.8], [9.92, 10.59, 8.37], [4.2, 6.55, 6.58], [8.98, 7.72, 4.26], [5.45, 3.18, 5.25], [1.0, 3.59, 3.12], [7.64, 3.48, 1.16], [1.14, 9.59, 3.54], [9.14, 5.15, 8.52], [5.26, 2.9, 7.76], [3.0, 2.86, 6.44], [6.37, 5.22, 6.83], [6.97, 0.52, 8.0], [2.93, 7.08, 3.19], [2.86, 9.39, 5.4], [10.77, 2.89, 6.02], [6.15, 6.87, 4.58], [6.67, 4.58, 3.39]], "Ta": [[1.14, 10.23, 5.49], [5.98, 6.69, 2.69], [9.89, 3.55, 7.51], [5.95, 7.34, 6.37], [10.06, 1.02, 9.67], [1.18, 2.99, 1.26], [6.48, 10.4, 10.01], [7.24, 5.94, 8.54], [2.14, 5.43, 3.51], [5.76, 3.46, 2.08], [6.79, 2.45, 8.52], [6.54, 10.77, 6.13]]}}, "density": {"method": "The volume that VASP's r²SCAN+rVV10 gave after the learned potential's quench.", "known_error": "It was 4% from the measured density (root mean square) in 45 oxide glasses and dense films.", "g_per_cm3": 8.72}, "thermal_conductivity": {"method": "Calculated by the harmonic theory of Allen and Feldman, in r²SCAN+rVV10 without spin, by our plane-wave PAW DFT code. That relaxed the cell's atoms again at its volume, to 0.003 eV/Å, and found its force constants by perturbation theory, at 500 eV and Γ. They were interpolated to 4×4×4 wavevectors, with the long-ranged forces of the Born charges. A mode's diffusivity sums its couplings to the others by the heat flux, and we gave that sum's delta function a Gaussian's standard deviation of 1.1 meV, which is four spacings of the lower half of the modes. The modes have Bose–Einstein statistics, and the structure is frozen at every temperature. Anharmonicity, the long free paths of sound waves, any electrons' heat and a film's interfaces are left out.", "known_error": "It usually reads low, and it failed its check on films. For about 55 bulk oxide glasses at room temperature, it gave a median 0.8 of the measured value, and 0.65 to 1.1 for eight in ten. About a quarter of those were measured as diffusivities, which we multiplied by our own heat capacities. For 19 oxide and nitride films the median was 0.8 too, but that range was 0.5 to 1.6, and it predicted the changes between one laboratory's films no better than assuming none. In–Zn and In–Ga–Zn oxides read 0.45 to 0.75, and no oxide of Hf or Zr could be checked. Other temperatures are nearly unchecked, and the cold values can be much lower still, as Si₃N₄'s was at 100 K.", "at_300_k_w_per_m_k": 0.766, "along_x_y_and_z_at_300_k_w_per_m_k": [0.73, 0.75, 0.818], "by_temperature_w_per_m_k": {"100 K": 0.38, "150 K": 0.517, "200 K": 0.625, "250 K": 0.706, "300 K": 0.766, "400 K": 0.844, "500 K": 0.888, "600 K": 0.916}}, "dielectric_response": {"method": "Perturbation theory in r²SCAN+rVV10 by our DFT code, on a shifted 2×2×2 mesh, with the ions' part from the harmonic modes at Γ. One soft mode can dominate that part in a cell.", "known_error": "These weren't themselves checked against measurements. In 356 oxide cells both constants were a median 2% above those of a method in VASP, whose static constant erred by about 25% against measured oxides. That one was 1.6 to 1.8 times too high for five of nine films with much La or Zr, and only 0.4 to 0.6 of the four highest measured constants, those of Nb₂O₅, SrTa₂O₆, LaLuO₃ and a bismuth borate.", "electronic_dielectric_constant": 4.33, "static_dielectric_constant": 17.7, "mean_born_charges_e": {"Hf": 5.15, "O": -2.44, "Ta": 5.69}}, "run_times": ["r²SCAN+rVV10 relaxation, perturbation theory with a field and Allen–Feldman sums in our DFT code (99 atoms): 1,016 s on 16 vCPUs (AMD EPYC)."]}